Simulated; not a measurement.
{"formula": "Hf2ON2", "space_group": "P1", "property": "relaxed structure and formation energy", "method": {"name": "r²SCAN", "program": "dft", "known_error": "On compounds other than oxides and halides in our tests, it missed measured formation enthalpies by 0.06 eV per atom and volumes by 1.6% on average. Its competing phases and elements may have used any of our builds. Put on one zero, their energies agreed within 0.13 meV per atom in nine of ten, but about one magnetic run in fifty ended in another state."}, "notes": ["A learned potential took the relaxation's first steps, and DFT finished it. No distortion of lower symmetry was looked for, except any that an order of spins or orbitals brings, so the crystal may be unstable against one.", "The values with spin–orbit coupling rest on a further run, with no atom moved. All the others leave it out.", "The hull is built from a list of measured and predicted phases of these elements, in the same method. Most of those were relaxed by a learned potential and then loosely by DFT, which in a few left the potential's cell as it was.", "In our tests the cohesive energies of 22 transition metals missed by 0.4 eV per atom on average, and a compound carries its elements' errors in proportion.", "A label such as Hf1 counts that element's sites, in the structure's order.", "The formation energy is relative to hcp Hf, O₂ molecules and N₂ molecules.", "The gap in r²SCAN is typically 20 to 30% too narrow, by our tests."], "values": {"formation_energy_eV_per_atom": -2.469, "energy_above_hull_meV_per_atom": 0, "cohesive_energy_eV_per_atom": 7.5, "band_gap_eV": 2.46, "gap_is_direct": false, "least_direct_gap_eV": 2.5, "density_g_per_cm3": 10.49, "volume_Å3_per_atom": 12.7, "magnetic_order": "none", "formation_energy_with_spin_orbit_eV_per_atom": -2.465, "band_gap_with_spin_orbit_eV": 2.45, "least_direct_gap_with_spin_orbit_eV": 2.49, "dimensions_of_bonding": 3, "is_polar": true, "nearest_neighbours_Å": {"Hf–N": 2.07, "Hf–O": 2.1}, "neighbours": {"Hf1 and Hf2": "2 O at 2.10 to 2.23 Å and 4 N at 2.11 to 2.27 Å", "Hf3, Hf7, Hf9, Hf14 and Hf15": "5 N at 2.08 to 2.29 Å and 1 O at 2.19 to 2.32 Å", "Hf4 and Hf6": "3 N at 2.07 to 2.12 Å and 3 O at 2.18 to 2.27 Å", "Hf5, Hf8, Hf13 and Hf16": "4 N at 2.07 to 2.18 Å and 2 O at 2.20 to 2.33 Å", "Hf10, Hf11 and Hf12": "3 N at 2.09 to 2.21 Å and 3 O at 2.12 to 2.20 Å", "O1, O2, O3, O4, O5, O6, O7 and O8": "4 Hf at 2.10 to 2.33 Å", "N1, N2, N3, N4, N5, N6, N7, N9, N10, N11, N12, N13, N14, N15 and N16": "4 Hf at 2.07 to 2.29 Å", "N8": "4 Hf (2 at 2.12, 1 at 2.14 and 1 at 2.15 Å)"}, "shortest_distances_of_other_pairs_Å": {"Hf–Hf": 3.19}, "lowest_mixture_of_other_formulas": [{"formula": "Hf3O3N2", "space_group": "Cmc2_1", "share_of_atoms": 0.533, "formation_energy_eV_per_atom": -2.988, "structure_is_from": "our own calculations"}, {"formula": "Hf3N4", "space_group": "Pnma", "share_of_atoms": 0.467, "formation_energy_eV_per_atom": -1.873, "structure_is_from": "the Materials Project"}], "energy_above_that_mixture_meV_per_atom": -2}, "structure": {"cell": {"a": 8.683, "b": 8.696, "c": 8.703, "alpha": 109.38, "beta": 109.34, "gamma": 109.37}, "sites": [["Hf", "1a", 0, 0, 0], ["Hf", "1a", 0.0035, 0.5029, 0.5039], ["Hf", "1a", 0.0386, 0.246, 0.7152], ["Hf", "1a", 0.21, 0.4502, 0.1687], ["Hf", "1a", 0.2332, 0.207, 0.4562], ["Hf", "1a", 0.2642, 0.7167, 0.9691], ["Hf", "1a", 0.2879, 0.9674, 0.7485], ["Hf", "1a", 0.475, 0.1904, 0.22], ["Hf", "1a", 0.4995, 0.4261, 0.9334], ["Hf", "1a", 0.505, 0.9328, 0.4344], ["Hf", "1a", 0.5365, 0.7575, 0.7179], ["Hf", "1a", 0.7178, 0.4742, 0.6843], ["Hf", "1a", 0.7452, 0.2197, 0.9574], ["Hf", "1a", 0.7624, 0.717, 0.4681], ["Hf", "1a", 0.7809, 0.9653, 0.2592], ["Hf", "1a", 0.9566, 0.686, 0.2146], ["O", "1a", 0.1987, 0.9378, 0.9507], ["O", "1a", 0.2172, 0.7242, 0.2087], ["O", "1a", 0.4714, 0.6713, 0.4339], ["O", "1a", 0.4772, 0.4851, 0.6981], ["O", "1a", 0.4902, 0.1814, 0.4843], ["O", "1a", 0.736, 0.9758, 0.001], ["O", "1a", 0.9803, 0.4848, 0.7438], ["O", "1a", 0.9907, 0.4447, 0.2402], ["N", "1a", 0.0108, 0.252, 0.454], ["N", "1a", 0.0243, 0.7604, 0.4989], ["N", "1a", 0.0244, 0.9423, 0.2254], ["N", "1a", 0.2388, 0.1707, 0.6915], ["N", "1a", 0.2699, 0.2654, 0.2423], ["N", "1a", 0.2894, 0.7023, 0.7342], ["N", "1a", 0.2945, 0.4906, 0.9791], ["N", "1a", 0.5153, 0.9892, 0.6949], ["N", "1a", 0.5183, 0.9548, 0.1928], ["N", "1a", 0.5222, 0.2261, 0.0124], ["N", "1a", 0.702, 0.6805, 0.1949], ["N", "1a", 0.7207, 0.4415, 0.4269], ["N", "1a", 0.7636, 0.4537, 0.9298], ["N", "1a", 0.7805, 0.9877, 0.5145], ["N", "1a", 0.7932, 0.7495, 0.7421], ["N", "1a", 0.9756, 0.2032, 0.9241]], "relaxed_in": "r²SCAN", "before_relaxation": {"source": "a calculated one from the Materials Project", "space_group": "P1", "cell": {"a": 8.652, "b": 8.667, "c": 8.672, "alpha": 109.39, "beta": 109.35, "gamma": 109.37}, "sites": [["Hf", "1a", 0, 0, 0], ["Hf", "1a", 0.003, 0.5027, 0.5034], ["Hf", "1a", 0.0387, 0.2461, 0.7148], ["Hf", "1a", 0.2096, 0.4502, 0.1682], ["Hf", "1a", 0.2335, 0.2069, 0.4562], ["Hf", "1a", 0.2636, 0.7162, 0.9685], ["Hf", "1a", 0.288, 0.9667, 0.7484], ["Hf", "1a", 0.4742, 0.1894, 0.2194], ["Hf", "1a", 0.4993, 0.4253, 0.9326], ["Hf", "1a", 0.5047, 0.9321, 0.4336], ["Hf", "1a", 0.5366, 0.7572, 0.7173], ["Hf", "1a", 0.7173, 0.4736, 0.6835], ["Hf", "1a", 0.7451, 0.2191, 0.9571], ["Hf", "1a", 0.7618, 0.7166, 0.4675], ["Hf", "1a", 0.7811, 0.965, 0.2587], ["Hf", "1a", 0.9562, 0.6852, 0.2141], ["O", "1a", 0.1988, 0.9375, 0.9511], ["O", "1a", 0.2166, 0.7233, 0.2077], ["O", "1a", 0.4713, 0.6711, 0.433], ["O", "1a", 0.4771, 0.4847, 0.6971], ["O", "1a", 0.4895, 0.1805, 0.4831], ["O", "1a", 0.7363, 0.9758, 0.0008], ["O", "1a", 0.9801, 0.485, 0.7431], ["O", "1a", 0.9901, 0.4444, 0.2396], ["N", "1a", 0.0109, 0.252, 0.4539], ["N", "1a", 0.0241, 0.7599, 0.4986], ["N", "1a", 0.0241, 0.9419, 0.2251], ["N", "1a", 0.239, 0.1703, 0.6911], ["N", "1a", 0.2692, 0.2649, 0.2418], ["N", "1a", 0.2894, 0.7022, 0.7339], ["N", "1a", 0.2942, 0.4901, 0.9782], ["N", "1a", 0.5152, 0.9886, 0.6942], ["N", "1a", 0.5182, 0.9541, 0.1923], ["N", "1a", 0.522, 0.2251, 0.0119], ["N", "1a", 0.7018, 0.6799, 0.1943], ["N", "1a", 0.72, 0.441, 0.4264], ["N", "1a", 0.763, 0.453, 0.929], ["N", "1a", 0.7806, 0.9874, 0.514], ["N", "1a", 0.793, 0.7494, 0.7416], ["N", "1a", 0.9754, 0.2032, 0.9236]]}}, "notes_on_the_results": {"notes": ["Through its 1 to 3 O and 3 to 5 N, each Hf shares edges with 6 Hf, and corners with 6 Hf (Hf–N/O–Hf 121 to 131°).", "No moments survive from a start with parallel spins.", "The band gap is indirect, from a point near k = (−0.25, 0.28, 0.25) to Γ. The least direct gap lies at Γ. Here k is in the reciprocal axes of the conventional cell."]}, "run_times": {"relaxation_and_ground_state": ["The learned potential PET-MAD, first guess at the structure, which DFT may not use (40 atoms): 22 s on 4 vCPUs (Intel Xeon).", "r²SCAN single point, 3 runs (40 atoms): from 19 s (18 k-points) to 70 s (96 k-points) on 16 vCPUs (AMD EPYC), summing to 2.1 min.", "r²SCAN relaxation (40 atoms, 3×3×3 k-mesh, 5 steps): 35 s on 16 vCPUs (AMD EPYC).", "r²SCAN single point with band energies, 3 runs (40 atoms, 3×3×3 k-mesh): from 35 s (bands at 19 k-points) to 2.4 min (bands at 134 k-points) on 16 vCPUs (AMD EPYC), summing to 3.8 min.", "r²SCAN+SOC single point with band energies (40 atoms, 18 k-points, bands at 15 k-points): 1.9 min on 16 vCPUs (AMD EPYC).", "Together these used 2.3 vCPU-hours."]}}